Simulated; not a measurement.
{"formula": "MgZn7Ga12", "space_group": "R-3", "property": "orbital make-up of the electronic states", "method": {"name": "r²SCAN, with Löwdin's projections of the states", "program": "our DFT code", "known_error": "In our tests on 61 crystals, our DFT code and VASP agreed within 0.05 eV on a centre and 1 point on a share nine times in ten, but another choice of orbitals often changes a share by 10 to 60% of itself, and typically moves a centre by 0.1 eV, or by 0.3 for an early metal's d and 0.7 for a metal's p."}, "notes": ["Our DFT code projects the states on free atoms' orbitals, made orthogonal by Löwdin's method, and our own script averages over energy, so counts and shares are approximate.", "A shell's centre is the mean energy of the middle 80% of its filled states, over all its element's atoms, and its marks are the means around their 10% and 90% points. Its count includes its share of the bonds, so a formally empty shell has one too.", "In our tests against measurement (in arXiv:1505.05245 and arXiv:2007.11150), r²SCAN put the d states of Zn and Cd 1.6 to 3.2 eV too high.", "Energies are from the Fermi level, and states are counted down to −17 eV. A shell may have gaps between its marks, so its centre is a mean and needn't be a level. Weight in a distant band can pull a mark far out, and the centre too.", "Densities of states are of both spins, and are converged to about 5%, except beside narrow peaks and in dips. Those at the Fermi level are averaged over about 0.1 eV, so beside a steep edge they take in its tail.", "The rest of the states lies in shells that aren't named, such as most elements' outer s, or in no orbital, as between the atoms. Most metals' empty p shells aren't projected on, so their neighbours' counts and shares take in part of that weight."], "values": {"filled_shells": {"Zn 3d": {"electrons_per_atom": 9.9, "centre_eV": -7.98, "lower_mark_eV": -8.5, "upper_mark_eV": -7.5}, "Ga 4s": {"electrons_per_atom": 1.3, "centre_eV": -5.94, "lower_mark_eV": -9.9, "upper_mark_eV": -1.4}, "Ga 4p": {"electrons_per_atom": 2.3, "centre_eV": -3.94, "lower_mark_eV": -8.8, "upper_mark_eV": -0.7}}, "states_at_the_fermi_level_per_eV_per_atom": 0.34, "mean_states_per_eV_per_atom_in_ranges_from_the_fermi_level": {"−1.5 to 0 eV": 0.31, "−0.3 to 0 eV": 0.31, "0 to 0.3 eV": 0.35, "0 to 1.5 eV": 0.35}, "shares_at_the_fermi_level_percent": {"Ga 4p": 57, "Ga 4s": 20, "Zn 3d": 1, "the rest": 22}, "states_at_the_fermi_level_per_eV_per_atom_of_its_element": {"Zn 3d": 0.012, "Ga 4s": 0.11, "Ga 4p": 0.32}}, "structure": {"cell": {"a": 11.093, "c": 9.801}, "sites": [["Mg", "3a", 0, 0, 0], ["Zn", "3b", 0, 0, 0.5], ["Zn", "18f", 0.0051, 0.1383, 0.7276], ["Ga", "18f", 0.0552, 0.7948, 0.9195], ["Ga", "18f", 0.0448, 0.5038, 0.1527]], "relaxed_in": "r²SCAN", "starting_structure": "a calculated one from the Alexandria database"}, "ground_state": {"method": "r²SCAN", "program": "our DFT code", "energy_above_hull_meV_per_atom": 109, "magnetic_order": "none"}, "notes_on_the_results": {"notes": ["Within 1.5 eV of the Fermi level the density of states, per eV and atom and averaged over about 0.1 eV, is highest (0.38) at +1.35 eV. Within 1.5 eV of the Fermi level it is lowest (0.29) at −0.30 eV."]}, "run_times": {"this_property": ["Our DFT code, r²SCAN single point with density of states (20 atoms, 5×5×5 k-mesh, 10×10×10 k-mesh for the density of states): 87 s on 16 vCPUs (Intel Xeon)."]}}